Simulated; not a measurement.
{"formula": "Mg2MnNi3", "space_group": "P6_3/mmc", "property": "electric field gradients and quadrupole couplings", "method": {"name": "r²SCAN", "program": "our DFT code", "known_error": "In our tests on 74 crystals, none a known magnet or with a U, 83 quadrupole couplings lay typically 10% from the measured ones, but small ones can be far off, and in four salts with nearly degenerate d orbitals Fe's Mössbauer splittings were mostly 1.6 to 3 times too large."}, "notes": ["The gradients are for atoms at rest. Vzz is the tensor's principal value of largest size. A coupling is the size of eQVzz/h, for the isotope's tabulated quadrupole moment Q (Stone, IAEA, INDC(NDS)-0833, 2021).", "The gradient at Ni is less sure than the known error says. In our repeats of gradients over 0.3 × 10²¹ V/m² that passed our other checks, our DFT code's and VASP's sizes differed by over a quarter at 17 of 48 sites of Ni and 12 of 44 of Ir, against 4% of all others.", "The gradients are those of the magnetic state, whose order, uneven filling of the orbitals or slight distortion can give a site a gradient or an asymmetry that the structure's symmetry forbids. Where it makes a site's atoms differ, the largest is given. An NQR line leaves out the hyperfine field of that order, which would split it.", "The remaining notes are on the crystal's structure and ground state.", "r²SCAN can give a metal moments that are too large, or that the real one lacks, and can choose the wrong order."], "caution": "Some of these results are doubtful; see the notes after them.", "structure": {"cell": {"a": 4.911, "c": 7.757}, "sites": [["Mg", "4f", "1/3", "2/3", 0.0673], ["Mn", "2a", 0, 0, 0], ["Ni", "6h", 0.8268, 0.6536, 0.25]], "relaxed_in": "r²SCAN", "starting_structure": "a guess, made by putting other elements into another crystal's structure, and relaxing or resizing it with learned potentials"}, "values": {"sites": {"Mg": {"Vzz_1e21_V_per_m2": -0.17, "asymmetry": 0.0, "isotope": "25Mg", "quadrupole_coupling_size_MHz": 0.805, "highest_NQR_line_MHz": 0.242}, "Mn": {"Vzz_1e21_V_per_m2": -5.63, "asymmetry": 0.0, "Vzz_axis": "along c", "isotope": "55Mn", "quadrupole_coupling_size_MHz": 44.9, "highest_NQR_line_MHz": 13.5}, "Ni": {"Vzz_1e21_V_per_m2": -2.88, "asymmetry": 0.2, "isotope": "61Ni", "quadrupole_coupling_size_MHz": 11.3, "highest_NQR_line_MHz": 5.67}}}, "ground_state": {"method": "r²SCAN", "program": "our DFT code", "energy_above_hull_meV_per_atom": 0, "magnetic_order": "ferromagnetic"}, "notes_on_the_results": {"notes": ["By Löwdin's projections, Mn's d orbitals hold 5.78 electrons, and dxy + dx²−y² − (dxz + dyz)/2 − dz² is −0.03, with z along the axis of Vzz. These counts move charge from anions to cations, so they compare only between sites with like neighbours, and to about 0.03 electron. A positive imbalance makes Vzz more positive, but uneven p orbitals, which aren't counted, often outweigh it.", "At Mg and Ni, a coarser mesh of k-points may change the gradient by up to a quarter, or by 0.04 × 10²¹ V/m² where it is small."]}, "run_times": {"this_property": ["Our DFT code, r²SCAN single point with electric field gradients, 2 runs (12 atoms, spin-polarised): 23 s (700 k-points) and 49 s (1,352 k-points) on 16 vCPUs.", "Our DFT code, r²SCAN single point (12 atoms, 700 k-points, spin-polarised): 27 s on 16 vCPUs (AMD EPYC).", "Together these used 26 vCPU-minutes."]}}